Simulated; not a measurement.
{"formula": "Co2B", "space_group": "I4/mcm", "property": "dilute substitutional solute", "of": {"solute": "Fe"}, "method": {"name": "r²SCAN supercell, relaxed in a fixed cell and corrected for its strain", "program": "dft", "known_error": "In pure non-magnetic metals, plain r²SCAN missed 22 measured heats of solution by 0.13 eV on average and up to 0.5, 32 changes of volume by 0.6 Å³ and up to 3.8, with transition metals' the worst, and 18 bindings with a vacancy by 0.07 eV and up to 0.2, and all three heats at saturation were 0.3 to 0.7 eV too high; no compound was checked; no magnet was checked in this functional."}, "notes": ["One atom of Fe took the place of one of Co or B in a ferromagnetic supercell of 96 atoms that repeats every 9.8 Å, and the atoms were relaxed in the fixed cell. Each of two unlike sites was calculated.", "No site between the atoms was calculated. Each relaxation kept its starting symmetry, so a lower form with less would have been missed. Zero-point motion and the entropy of vibrations are left out.", "The remaining notes are on the crystal's structure and ground state.", "r²SCAN puts the magnetic metals Cr, Fe and Co too low in energy beside many of their compounds, so one that has been made can seem unstable, most of all where that element is among its competing phases.", "r²SCAN can give a metal moments that are too large, or that the real one lacks, and can choose the wrong order."], "values": {"replaces": "Co", "heat_of_solution_from_its_element_eV": -0.13, "chemical_potential_of_the_replaced_atom_for_that_heat_from_its_element_eV": 0.0, "heat_of_solution_at_saturation_eV": 0.31, "change_of_volume_Å3_per_solute_atom": 1.1, "solute_moment_μB": 2.7}, "structure": {"cell": {"a": 4.92, "c": 4.26}, "sites": [["Co", "8h", 0.1689, 0.6689, 0], ["B", "4a", 0, 0, 0.25]], "relaxed_in": "r²SCAN", "starting_structure": "a measured one from the Crystallography Open Database"}, "ground_state": {"method": "r²SCAN", "program": "dft", "energy_above_hull_meV_per_atom": 9, "magnetic_order": "ferromagnetic"}, "notes_on_the_results": {"notes": ["Its heat of solution on Co is −0.13 eV, counted from ferromagnetic bcc Fe (space group Im-3m), so dissolving it gives off heat. That is for the growth of the host that favours the solute most, with a chemical potential, counted from the element at 0 K, of 0.00 eV for Co, in equilibrium with solid CoB from the Materials Project. It would be 1.83 eV on B, in the growth that favours each. At saturation the heat on Co is 0.31 eV, with chemical potentials, counted from the elements at 0 K, of −0.44 eV for Fe and 0.00 eV for Co, in equilibrium with solid CoB from the Materials Project and solid Fe₃Co₄ from Alexandria. The higher that is, the less dissolves. r²SCAN puts the magnetic metal Fe too low in energy beside many of its compounds, so a heat that is counted from it may be some tenths of an eV too high, above all where the solute loses its moment.", "Relaxing moves the nearest atoms: 4 B by 0.06 Å outwards on average; 3 Co by 0.01 Å inwards on average. By the cell's stress and the host's bulk modulus, each atom of Fe would swell the crystal by 1.1 Å³, or 12% of a mean atom's volume. The Fe has a moment of 2.68 μB, along the host's. It changes the crystal's net moment by +1.10 μB."]}, "run_times": {"this_property": ["Choice of a supercell: 2 s on 16 vCPUs (Intel Xeon).", "r²SCAN single point, 9 runs (spin-polarised): from 36 s (6 atoms, 3,200 k-points) to 12 min (96 atoms, 200 k-points) on 16 vCPUs (AMD EPYC), summing to 34 min.", "r²SCAN relaxation in a fixed cell, 4 runs (96 atoms, 16 k-points, spin-polarised): from 95 s (6 steps) to 2.8 min (5 steps) on 16 vCPUs (AMD EPYC), summing to 8.8 min.", "Together these used 11 vCPU-hours.", "Its runs, timed or not, include those on the perfect crystal, but not any shared ones behind its elements' energies and its competing phases."]}}